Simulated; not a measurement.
{"formula": "Fe6AlSi", "space_group": "P4/mmm", "property": "phonon-limited electrical resistivity", "method": {"name": "An attempt at harmonic phonons and their coupling to each spin's electrons by linear response in PBEsol, without spin–orbit coupling, and then at the Boltzmann equation with the spins held as they came out, whose result our own script scales to the converged plasma energies", "program": "dft"}, "notes": ["Magnons and disorder of the spins are left out. They add to the resistivity and mix the two spins' currents, the more so the nearer the ordering temperature is, which isn't calculated here.", "These numbers are for spins that are held in order, which can itself make directions differ. If the real crystal orders only below 300 K, or not at all, then at 300 K its current isn't polarised, and any disordered moments may scatter more than the phonons do.", "It's in PBEsol since we don't run r²SCAN's linear response on magnets.", "The remaining notes are on the crystal's structure and ground state.", "r²SCAN puts the magnetic metals Cr, Fe and Co too low in energy beside many of their compounds, so one that has been made can seem unstable, most of all where that element is among its competing phases.", "r²SCAN can give a metal moments that are too large, or that the real one lacks, and can choose the wrong order."], "caution": "Some of these results are doubtful; see the notes after them.", "structure": {"cell": {"a": 3.609, "c": 7.251}, "sites": [["Fe", "1a", 0, 0, 0], ["Fe", "1b", 0, 0, 0.5], ["Fe", "4i", 0, 0.5, 0.2554], ["Al", "1c", 0.5, 0.5, 0], ["Si", "1d", 0.5, 0.5, 0.5]], "relaxed_in": "r²SCAN", "starting_structure": "a guess, made by putting other elements into another crystal's structure, and relaxing or resizing it with learned potentials"}, "values": {"resistivity_300K_microohm_cm": null}, "ground_state": {"method": "r²SCAN", "program": "dft", "energy_above_hull_meV_per_atom": 9, "magnetic_order": "ferromagnetic"}, "notes_on_the_results": {"notes": ["No value is given. Its Fermi surface has features that are too fine for the mesh. There were 2 runs, in which the phonons' mesh, the k-points and the Fermi surface's mesh stood for supercells of the following widths. At 12, 37 and 99 Å, the Fermi surface wasn't well resolved. At 12, 37 and 148 Å, the same happened. No larger mesh was tried, by our limits on a calculation's memory and time.", "The run's numbers follow all the same. They may be far off.", "The DFT code relaxed the crystal again in PBEsol, starting from the ground state's magnetic order, where its volume is 4.0% smaller. The moments within its atoms' spheres are 15% below the ground state's, and its net moment is 13.06 μB per formula unit, against the ground state's 14.47. Linear response gave its harmonic phonons and their coupling to each spin's electrons, on a mesh that stands for a supercell 12 Å wide.", "With the spins held as they came out, the Boltzmann equation gives a perfect crystal 26.2 μΩ cm from phonons at 300 K, as the inverse of its mean conductivity. It is 25.7 in the plane of a and b, and 27.1 along c. The mean free path, weighted by the current, is 14.6 nm.", "Carriers, in PBEsol: those of the majority spin have a plasma energy of 1.43 eV and 0.14 states per eV per atom, with λ = 0.074 and λ_tr = 0.082. Those of the minority have a plasma energy of 2.79 eV and 0.41 states per eV per atom, with λ = 0.43 and λ_tr = 0.43. λ_tr counts each collision by how much it turns the current.", "By Ziman's formula, each spin's conductivity goes as its plasma energy squared over λ_tr. If only phonons scatter, and no collision flips a spin, the current's spin polarisation is then +15%. It isn't settled on the Fermi surface's mesh, so it isn't among the values.", "By Drude's formula, the resistivity is scaled from the plasma energies on the Fermi surface's mesh to the converged ones. On half as many points along each axis of that mesh, it differs by up to 4%. For a spin that carries much of the current, the density of states on the mesh for the Fermi surface is 34% below the converged one, so λ is probably about as much too low. These numbers are from the run at 12, 37 and 148 Å. At q = (0, 0, 0.5), q = (0.5, 0, 0.5) and q = (0.5, 0.5, 0.5) in the reciprocal axes of the cell that is given, where a distortion would double the primitive cell, the phonons are merely interpolated, so an instability there could be missed."], "on_the_method": {"known_error": "It leaves out magnons and disorder of the spins, and in our tests it gave 0.24 to 0.79 times the measured resistivities of seven magnets that are ordered at 300 K, and Fe's current a polarisation of 21%, against 77% measured in a film (arXiv:2412.20531). Those runs had passed the checks that this one failed."}}, "run_times": {"this_property": ["PBEsol single point, 2 runs (8 atoms, spin-polarised): 5 s (100 k-points) and 13 s (968 k-points) on 4 vCPUs (AMD EPYC).", "PBEsol relaxation (8 atoms, 384 k-points, spin-polarised, 7 steps): 22 s on 4 vCPUs (AMD EPYC).", "PBEsol DFPT electron–phonon coupling with its ground state and Boltzmann resistivity, 2 runs (8 atoms, 432 k-points, 16-point q-mesh, spin-polarised): 18 min (8,192-point fine k- and q-mesh) and 58 min (27,648-point fine k- and q-mesh) on 60 vCPUs (Intel Xeon).", "Together these used 76 vCPU-hours."]}}